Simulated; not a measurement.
{"formula": "La2BiNiO6", "space_group": "P2_1/c", "property": "plasma frequency and Fermi velocity", "method": {"name": "r²SCAN+U (U = 2.4 eV on Ni)", "program": "The DFT code and BoltzTraP2 26.3.1", "known_error": "In our tests on 28 metals, its plasma frequencies missed the measured ones by 13% in the median and were mostly too high, most of all in the magnets Fe and FeSn, at 1.7 and 2.6 times the measured."}, "notes": ["BoltzTraP2 interpolated the bands from 534 irreducible k-points. The sums over the Fermi surface are at 300 K, without spin–orbit coupling. The plasma frequency is Drude's, unscreened. All electrons are taken to have one mean free path λ, which isn't calculated. Correlations that make electrons heavier are left out.", "These figures depend on the U, and this method can leave a real Mott insulator metallic.", "These are the figures of the magnetic order that is given, and can change much with that order.", "The remaining notes are on the crystal's structure and ground state.", "r²SCAN+U can choose the wrong magnetic order, or give one to a crystal that really has none."], "caution": "Some of these results are doubtful; see the notes after them.", "values": {"plasma_frequency_eV": 0.45, "rms_fermi_velocity_1e5_m_per_s": 1.24, "resistivity_times_mean_free_path_1e-16_ohm_m2": 318, "lowest_plasma_frequency_eV": 0.37, "highest_plasma_frequency_eV": 0.57, "resistivity_times_mean_free_path_along_best_axis_1e-16_ohm_m2": 217, "resistivity_times_mean_free_path_along_worst_axis_1e-16_ohm_m2": 431, "spin_polarisation_of_current_percent": 26}, "structure": {"cell": {"a": 5.712, "b": 5.952, "c": 9.93, "beta": 124.21}, "sites": [["La", "4e", 0.2681, 0.0572, 0.7509], ["Bi", "2a", 0, 0, 0], ["Ni", "2d", 0.5, 0, 0.5], ["O", "4e", 0.1491, 0.0422, 0.2607], ["O", "4e", 0.2635, 0.6916, 0.0576], ["O", "4e", 0.3724, 0.2067, 0.0591]], "relaxed_in": "r²SCAN+U (U = 2.4 eV on Ni)", "starting_structure": "a calculated one from the Alexandria database"}, "ground_state": {"method": "r²SCAN+U", "program": "dft", "energy_above_hull_meV_per_atom": 100, "magnetic_order": "ferromagnetic"}, "notes_on_the_results": {"notes": ["The plasma frequency is 0.57 eV along b, 0.39 at 3° from c and 0.37 at 3° from the normal to the bc plane, with a root mean square of 0.45.", "The resistivity times λ is 217 × 10⁻¹⁶ Ω m² along b, 398 at 8° from c and 431 at 8° from the normal to the bc plane, with a harmonic mean of 318.", "The mean plasma frequency is 0.36 eV for the majority spin and 0.27 eV for the minority spin, which add in squares. In these sums the two spins have 0.03 and 0.05 states per eV and atom, with root-mean-square velocities of 1.64 and 0.94 × 10⁵ m/s. With one relaxation time, the current's spin polarisation is 26%, in favour of the majority spin.", "In this method it has few carriers, whose number rests on a slight overlap of the bands, so these figures are only rough.", "The remaining notes are on the crystal's structure and ground state.", "The crystal comes out as a metal with its U, which suits insulators: a U favours moments, and an order of charges or orbitals that would open a gap can be missed."]}, "run_times": {"this_property": ["r²SCAN+U single point with band energies, 6 runs (20 atoms, 336 k-points, spin-polarised): from 62 s (bands at 84 k-points) to 2.0 min (bands at 320 k-points) on 16 vCPUs (AMD EPYC), summing to 9.9 min.", "BoltzTraP2, band interpolation and Boltzmann transport, 3 runs (20 atoms, 4 bands): from 3 s (84 irreducible k-points) to 5 s (534 irreducible k-points) on 4 vCPUs (AMD EPYC), summing to 12 s.", "Together these used 2.7 vCPU-hours."]}}